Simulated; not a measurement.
{"formula": "NaPtPaS3", "space_group": "Cmcm", "property": "effective masses", "method": {"name": "r²SCAN without spin–orbit coupling or phonons, as the bare bands' conductivity masses, averaged over each edge's carriers at 300 K", "program": "The DFT code and BoltzTraP2 26.3.1"}, "notes": ["A carrier's mass is the harmonic mean over directions.", "The distance to the next band is the least at one k-point, among the states within 0.1 eV of the edge.", "Values are capped at 50 mₑ. A heavier mass is only rough, and the interpolation's noise can make it far too light.", "In reality an actinide's 5f bands are much changed by spin–orbit coupling and by correlation, which are left out, so the figures for any edge that is made of them are only a rough guide.", "Coordinates of k are in the reciprocal axes of the conventional cell.", "The remaining notes are on the crystal's structure and ground state.", "Few compounds of Pa have been made, so a missing competing phase is likelier than usual.", "The ground state's two gaps alone don't show whether spin–orbit coupling has inverted the bands.", "With spin–orbit coupling a gap in r²SCAN is usually too narrow, unless the bands are inverted, so it needn't be nearer the real one than the gap without."], "caution": "Some of these results are doubtful; see the notes after them.", "values": {"electron_mass_mₑ": 11, "electron_masses_by_direction_mₑ": {"along a": 4.1, "along c": "over 50", "along b": "over 50"}, "electron_density_of_states_mass_mₑ": 16, "effective_density_of_conduction_states_at_300_K_per_cm3": 1.6e+21, "conduction_bottom_at": "zone-boundary point k = (0.5, 0.5, 0)", "distance_to_the_next_conduction_band_eV": 0.0, "hole_mass_mₑ": 1.5, "hole_masses_by_direction_mₑ": {"along a": 0.57, "along c": 3.8, "along b": "over 50"}, "hole_density_of_states_mass_mₑ": 3.9, "effective_density_of_valence_states_at_300_K_per_cm3": 1.9e+20, "valence_top_at": "Γ", "distance_to_the_next_valence_band_eV": 0.01}, "structure": {"cell": {"a": 3.927, "b": 13.065, "c": 10.081}, "sites": [["Na", "4c", 0, 0.2443, 0.25], ["Pt", "4c", 0, 0.5293, 0.25], ["Pa", "4a", 0, 0, 0], ["S", "4c", 0, 0.918, 0.25], ["S", "8f", 0, 0.3634, 0.5573]], "relaxed_in": "r²SCAN", "starting_structure": "a calculated one from the Alexandria database"}, "ground_state": {"method": "r²SCAN", "program": "dft", "energy_above_hull_meV_per_atom": 71, "magnetic_order": "none"}, "notes_on_the_results": {"notes": ["Electrons, whose edge lies at the zone-boundary point k = (0.5, 0.5, 0): 4.07 mₑ along a, 71 along c and 76 along b, with a harmonic mean of 11.0. Their density-of-states mass, with all bands and valleys, is 16.1 mₑ. At the edge's own wavevector, the next band lies 0.04 eV higher. Among the states within 0.1 eV of the edge, that vertical distance falls to zero.", "Holes, whose edge lies at Γ: 0.57 mₑ along a, 3.81 along c and 730 along b, with a harmonic mean of 1.49. Their density-of-states mass, with all bands and valleys, is 3.89 mₑ. At the edge's own wavevector, the next band lies 0.25 eV lower. Among the states within 0.1 eV of the edge, that vertical distance falls to about 0.01 eV.", "HSE06 puts the conduction bottom near k = (0.33, 1, 0), so the electrons' masses may differ from these.", "The gap of these bands, 0.62 eV, is well under HSE06's with spin–orbit coupling, 1.27, so their edges may be other states than the real ones, or have other shapes.", "The remaining notes are on the crystal's structure and ground state.", "At its size, the gap in r²SCAN is typically 20 to 40% too narrow, by our tests, and can be under half the real one."], "on_the_method": {"known_error": "We have no test on bands as narrow as its electrons', whose masses depend strongly on the functional, and whose real carriers often hop as small polarons."}}, "run_times": {"this_property": ["r²SCAN single point with band energies (12 atoms, 96 k-points, bands at 50 k-points): 11 s on 4 vCPUs (AMD EPYC).", "r²SCAN single point with band energies, 4 runs (12 atoms, 96 k-points): from 6 s (bands at 257 k-points) to 32 s (bands at 320 k-points) on 16 vCPUs, summing to 54 s.", "BoltzTraP2, band interpolation and Boltzmann transport (12 atoms, 10 bands, 530 irreducible k-points): 9 s on 4 vCPUs (AMD EPYC).", "Together these used 16 vCPU-minutes."]}}